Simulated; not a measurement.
{"formula": "SrZnSb", "space_group": "C2/m", "property": "dielectric response", "method": {"name": "r²SCAN perturbation theory for the field, and r²SCAN+rVV10 finite displacements for the vibrations, at 0 K", "program": "dft", "known_error": "In our tests against measurements, in r²SCAN, electronic permittivities of main-group and closed-shell compounds were typically 4% too high (65 crystals), and static ones under 20 were 4% off (85, mostly measured at room temperature)."}, "notes": ["In our tests on crystals that have gaps under 1.5 eV and no Pb or Bi, the electronic permittivity was up to 40% off.", "The indices and the reflectance, at normal incidence, hold well below the gap and above the vibrations, and the polarisability is by Clausius and Mossotti's relation. A single permittivity is a mean over directions, and the single index and the reflectance follow from the mean electronic permittivity. The principal indices are listed lowest first, and the birefringence is their spread.", "Tensors have x along a and y in the plane of a and b, and a Born tensor is that of the atom at its site's listed position, with a row for each direction of the field.", "The listed frequencies are harmonic, at Γ and transverse, with each degenerate set given once. Stability away from Γ wasn't calculated.", "The values leave out spin–orbit coupling.", "The remaining notes are on the crystal's structure and ground state.", "Without spin–orbit coupling, a narrow gap in r²SCAN+rVV10 of a compound of Sb, Te, Hg or Tl can be too wide as well as too narrow."], "caution": "Some of these results are doubtful; see the notes after them.", "values": {"static_permittivity": 19.2, "electronic_permittivity": 12.7, "ionic_permittivity": 6.52, "refractive_index": 3.56, "principal_refractive_indices": [3.099, 3.758, 3.787], "birefringence": 0.688, "reflectance_below_the_gap": 0.315, "electronic_polarisability_Å3_per_formula_unit": 16.6, "static_permittivity_tensor": [[21.5, 0, 2.0], [0, 21.6, 0], [2.0, 0, 14.6]], "electronic_permittivity_tensor": [[14.1, 0, 0.18], [0, 14.3, 0], [0.18, 0, 9.61]], "born_charges_e": [{"site": "Sr", "mean": 2.16, "tensor": [[2.28, 0, 0.22], [0, 1.98, 0], [0.05, 0, 2.21]]}, {"site": "Zn", "mean": 1.27, "tensor": [[1.63, 0, -0.13], [0, 1.85, 0], [0.11, 0, 0.32]]}, {"site": "Sb", "mean": -3.43, "tensor": [[-3.91, 0, -0.09], [0, -3.84, 0], [-0.15, 0, -2.53]]}], "infrared_active_frequencies_cm-1": [86, 113, 117, 129, 147, 156], "permittivity_that_each_adds": [1.15, 1.44, 1.4, 0.1, 1.01, 1.42], "other_optical_frequencies_cm-1": [75, 82, 83, 105, 108, 130, 158, 160, 186], "highest_polar_longitudinal_frequency_cm-1": 180}, "structure": {"cell": {"a": 11.036, "b": 4.645, "c": 6.903, "beta": 99.2}, "sites": [["Sr", "4i", 0.122, 0, 0.2694], ["Zn", "4i", 0.3976, 0, 0.0644], ["Sb", "4i", 0.1731, 0, 0.7631]], "relaxed_in": "r²SCAN+rVV10", "starting_structure": "a calculated one from the Alexandria database"}, "ground_state": {"method": "r²SCAN+rVV10", "program": "dft", "energy_above_hull_meV_per_atom": 90, "magnetic_order": "none"}, "notes_on_the_results": {"notes": ["The least direct gap is only 0.79 eV in r²SCAN+rVV10, whose gaps are usually too narrow, so the electronic permittivity and the figures that grow with it may be too large. In our tests r²SCAN's ε∞ was 7% above measurement in GaAs, but 29% in Cu₂O, whose band edge has d states.", "Of the 6.52 that the ions add to the mean permittivity, 1.44 comes from the vibration at 113 cm⁻¹ (kinetic energy 67% Sr and 28% Sb), 1.42 from that at 156 cm⁻¹ (50% Sr and 48% Sb) and 1.40 from that at 117 cm⁻¹ (66% Sr and 30% Sb). The lowest vibration that adds 0.1 or more is at 86 cm⁻¹ (74% Zn and 19% Sb), and adds 1.15. The polar vibrations' mean frequency, weighted by what each adds and taken over inverse squares, is 116 cm⁻¹.", "The lowest optical vibration's kinetic energy is 47% Sr, 42% Sb and 11% Zn, and the highest one's 92% Zn.", "The structure's symmetry forbids piezoelectricity."]}, "run_times": {"this_property": ["r²SCAN+rVV10 finite-difference Γ-point phonons with their ground state (6 atoms, 240 k-points): 48 s on 16 vCPUs (AMD EPYC).", "r²SCAN DFPT permittivity and Born charges with their ground state (6 atoms, 240 k-points, further k-points of its own for the field's response): 57 s on 16 vCPUs (AMD EPYC).", "Together these used 28 vCPU-minutes."]}}